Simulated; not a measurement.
{"formula": "Pd2OF2", "space_group": "I4_1/amd", "property": "band gap under pressure", "method": {"name": "r²SCAN, from cells of slightly less and more volume with the shape and atoms relaxed, at 0 K", "program": "dft", "known_error": "In our tests of r²SCAN on nine mostly stiff crystals without moments, the gap's dE/d ln V was on average 1.0 eV from the measured one and its dE/dP 7 meV per GPa, though a soft crystal's error per GPa can be many times that."}, "notes": ["The remaining notes are on the crystal's structure and ground state.", "In our tests on compounds of Rh, Ir, Pd, Pt or Au with oxygen or a halogen, the gap in r²SCAN was typically 30 to 50% narrower than HSE06's, which may itself be too wide."], "values": {"gap_slope_with_pressure_meV_per_GPa": 42.8, "gap_slope_with_log_volume_eV": -2.26, "least_direct_gap_slope_with_log_volume_eV": -2.24, "hydrostatic_bulk_modulus_GPa": 52.8}, "structure": {"origin_choice": 2, "cell": {"a": 6.005, "c": 10.413}, "sites": [["Pd", "8c", 0, 0, 0], ["O", "4a", 0, 0.75, 0.125], ["F", "8e", 0, 0.25, 0.1309]], "relaxed_in": "r²SCAN", "starting_structure": "a calculated one from the Open Quantum Materials Database"}, "ground_state": {"method": "r²SCAN", "program": "dft", "energy_above_hull_meV_per_atom": 109, "band_gap_eV": 1.22, "magnetic_order": "none"}, "notes_on_the_results": {"notes": ["With 2% less and more volume (steps of 0.02 in ln V), and the shape and atoms relaxed, the pressure changes by +1.11 and −1.00 GPa, which is a bulk modulus of 52.8 GPa. Each 1% of volume changes a by 0.33% and c by 0.33%.", "The r²SCAN gap changes by +44 meV when squeezed and by −46 meV when stretched, so dE/d ln V is −2.26 eV and dE/dP is 42.8 meV per GPa.", "The gap stays direct, so the least direct gap has nearly the same slope.", "The remaining notes are on the crystal's structure and ground state.", "The crystal's relaxation began in space group Fddd with 10 atoms in the primitive cell, and ended within 0.03 Å of the higher symmetry of space group I4_1/amd."]}, "run_times": {"this_property": ["r²SCAN relaxation in a fixed cell, 6 runs (10 atoms, 6×6×6 k-mesh): from 4 s (1 step) to 10 s (3 steps) on 16 vCPUs (AMD EPYC), summing to 44 s.", "r²SCAN single point with band energies, 3 runs (10 atoms, 4×4×4 k-mesh, bands at 53 k-points): 11 to 13 s each on 4 vCPUs (AMD EPYC), summing to 36 s.", "Together these used 14 vCPU-minutes."]}}